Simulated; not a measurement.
{"formula": "Zr3Co3Zn", "space_group": "Cmcm", "property": "relaxed structure and formation energy", "method": {"name": "r²SCAN", "program": "dft", "known_error": "On alloys and other crystals with few anions or none in our tests, it missed measured formation enthalpies by 0.05 eV per atom and volumes by 1.5% on average. Its competing phases and elements may have used any of our builds. Put on one zero, their energies agreed within 0.13 meV per atom in nine of ten, but about one magnetic run in fifty ended in another state."}, "notes": ["A learned potential took the relaxation's first steps, and DFT finished it. No distortion of lower symmetry was looked for, except any that an order of spins or orbitals brings, so the crystal may be unstable against one.", "The hull is built from a list of measured and predicted phases of these elements, in the same method. Most of those were relaxed by a learned potential and then loosely by DFT, which in a few left the potential's cell as it was.", "In our tests the cohesive energies of 22 transition metals missed by 0.4 eV per atom on average, and a compound carries its elements' errors in proportion.", "The states at the Fermi level are averaged over about 0.1 eV.", "A label such as Zr1 counts that element's sites, in the structure's order.", "The formation energy is relative to ω-Zr (lower in r²SCAN than its usual form), ferromagnetic fcc Co (lower in r²SCAN than its usual form) and hcp Zn.", "Our list of phases has no other structure of this formula, so none was compared.", "r²SCAN puts the magnetic metals Cr, Fe and Co too low in energy beside many of their compounds, so one that has been made can seem unstable, most of all where that element is among its competing phases. In our tests, the formation energies of CoSb, Co₂P, Zr₂Co, HfCo₂, FeGe, FeSi and Cr₃Si lay about 0.1 to 0.2 eV per atom above measured ones, but those of Pt's alloys with Cr or Fe (CrPt₃, FePt, FePt₃ and Fe₃Pt) lay about as far below."], "values": {"formation_energy_eV_per_atom": -0.233, "energy_above_hull_meV_per_atom": 82, "cohesive_energy_eV_per_atom": 4.91, "band_gap_eV": 0.0, "states_at_fermi_level_per_eV_per_atom": 0.62, "unenhanced_sommerfeld_coefficient_mJ_per_K2_per_mol_of_atoms": 1.45, "density_g_per_cm3": 7.76, "volume_Å3_per_atom": 15.77, "magnetic_order": "none", "dimensions_of_bonding": 3, "is_polar": false, "nearest_neighbours_Å": {"Co–Co": 2.34, "Co–Zn": 2.46, "Zr–Co": 2.46}, "neighbours": {"Zr1": "7 Co (1 at 2.46, 4 at 2.85 and 2 at 2.89 Å), 2 Zn at 3.04 Å and 6 Zr (2 at 3.14 and 4 at 3.31 Å)", "Zr2": "6 Co at 2.58 to 2.75 Å, 3 Zn (2 at 2.98 and 1 at 3.02 Å) and 6 Zr at 3.14 to 3.54 Å", "Co1": "2 Co at 2.34 Å and 7 Zr (1 at 2.46, 4 at 2.72 and 2 at 2.89 Å)", "Co2": "2 Co at 2.34 and 2.85 Å, 2 Zn at 2.46 Å and 6 Zr at 2.58 to 2.85 Å", "Zn": "4 Co at 2.46 Å and 8 Zr (4 at 2.98, 2 at 3.02 and 2 at 3.04 Å)"}, "lowest_mixture_of_other_formulas": [{"formula": "ZrCo", "space_group": "Pm-3m", "share_of_atoms": 0.664, "formation_energy_eV_per_atom": -0.318, "structure_is_from": "the Materials Project"}, {"formula": "ZrZn2", "space_group": "Fd-3m", "share_of_atoms": 0.214, "formation_energy_eV_per_atom": -0.374, "structure_is_from": "the Materials Project"}, {"formula": "Zr6Co23", "space_group": "Fm-3m", "share_of_atoms": 0.122, "formation_energy_eV_per_atom": -0.195, "structure_is_from": "the Materials Project"}], "energy_above_that_mixture_meV_per_atom": 82}, "structure": {"cell": {"a": 4.01, "b": 9.072, "c": 12.137}, "sites": [["Zr", "4c", 0, 0.0159, 0.25], ["Zr", "8f", 0, 0.3016, 0.1043], ["Co", "4c", 0, 0.7452, 0.25], ["Co", "8f", 0, 0.4059, 0.5939], ["Zn", "4a", 0, 0, 0]], "relaxed_in": "r²SCAN", "before_relaxation": {"source": "a calculated one from the Alexandria database", "space_group": "Cmcm", "cell": {"a": 4.022, "b": 9.195, "c": 12.209}, "sites": [["Zr", "4c", 0, 0.0176, 0.25], ["Zr", "8f", 0, 0.3016, 0.1047], ["Co", "4c", 0, 0.7457, 0.25], ["Co", "8f", 0, 0.4066, 0.5948], ["Zn", "4a", 0, 0, 0]]}}, "notes_on_the_results": {"notes": ["The relaxed crystal is itself among the listed phases, one from Alexandria.", "No lower state came from starting with parallel or opposed spins."]}, "run_times": {"relaxation_and_ground_state": ["The learned potential PET-OMat, first guess at the structure, which DFT may not use (14 atoms): 10 s on 4 vCPUs (AMD EPYC).", "r²SCAN single point, 9 runs (spin-polarised): from 7 s (14 atoms, 48 k-points) to 66 s (28 atoms, 120 k-points, light settings) on 16 vCPUs, summing to 4.4 min.", "r²SCAN single point, 3 runs (14 atoms): from 16 s (240 k-points, light settings) to 77 s (384 k-points) on 4 vCPUs, summing to 1.9 min.", "r²SCAN relaxation (14 atoms, 160 k-points, 6 steps): 15 s on 16 vCPUs (AMD EPYC).", "r²SCAN relaxation (14 atoms, 384 k-points, 6 steps): 4 s on one H100 GPU.", "r²SCAN single point with band energies (14 atoms, 240 k-points, bands at 208 k-points): 15 s on 16 vCPUs (AMD EPYC).", "Together these used 87 vCPU-minutes and 4 s of an H100."]}}